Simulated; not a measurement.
{"formula": "GeTe", "space_group": "Pnma", "property": "Bader charges", "method": {"name": "r²SCAN+rVV10, with Bader's analysis of the density", "program": "our DFT code", "known_error": "In our tests on over 100 crystals, our DFT code's and VASP's mean charges of an element differed by 0.01 e in the median, and by about 0.3 e at most, in perchlorates, where our DFT code's match a calculation with all the electrons."}, "notes": ["A Bader charge is not an oxidation state: in a salt it's usually smaller, and in an alloy it also counts how the atoms share the space.", "Our own script averages the atoms' charges, and gives any maximum of the density on a bond between two like atoms of a non-metal or metalloid to those atoms.", "The values leave out spin–orbit coupling.", "The remaining notes are on the crystal's structure and ground state.", "A crystal with this formula and space group has been made, but this one began from another, predicted structure, and needn't have the same arrangement of atoms."], "caution": "The crystal's structure or ground state is in some doubt; see the notes after the results.", "structure": {"cell": {"a": 11.984, "b": 4.183, "c": 4.262}, "sites": [["Ge", "4c", 0.1356, 0.25, 0.2059], ["Te", "4c", 0.3737, 0.25, 0.2537]], "relaxed_in": "r²SCAN+rVV10", "starting_structure": "a calculated one from the Alexandria database"}, "values": {"mean_charges_e": {"Ge": 0.41, "Te": -0.41}, "mean_basin_volumes_Å3": {"Ge": 20.5, "Te": 32.9}}, "ground_state": {"method": "r²SCAN+rVV10", "program": "our DFT code", "energy_above_hull_meV_per_atom": 42, "magnetic_order": "none"}, "notes_on_the_results": {"notes": ["The remaining notes are on the crystal's structure and ground state.", "The crystal lies 42 meV per atom above another structure of this formula, one from Alexandria in space group R-3m, whose strongest bonds, judged by their lengths, form layers.", "In r²SCAN+rVV10, a gap as narrow as this crystal's is often half the real one, or less."]}, "run_times": {"this_property": ["Our DFT code, r²SCAN+rVV10 single point with Bader charges (8 atoms, 196 k-points): 20 s on 4 vCPUs (AMD EPYC)."]}}